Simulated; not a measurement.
{"formula": "BaIn2O4", "space_group": "P2_1/m", "property": "point defect", "of": {"defect": "Mg on In's site", "site": ["In", "2e", 0.8442, 0.25, 0.8883]}, "method": {"name": "r²SCAN supercell at one k-point, searched from several starting structures in PBEsol, relaxed in VASP, given its energies by single points in our DFT code, corrected for its size, and set against HSE06's band edges", "program": "VASP 6.6.1 for the supercells' structures, with our DFT code for their energies, our DFT code for the band edges and the permittivity, and pydefect 0.10.1 for the correction", "known_error": "Twenty-four acceptors' levels were 0.26 eV from measured ones on average, and mostly too deep, and localised holes were up to 0.8 eV too deep; formation energies were 0.5 eV off for Schottky and Frenkel pairs, nearly all in halides, and a like calculation of neutral oxygen vacancies was 0.8 eV off. All those tests but the oxygen vacancies' had VASP's energies for the supercells, and not our DFT code's. The cells weren't relaxed again in our DFT code, which would usually change the energies only slightly. A capture's relaxation and emission peak are more sensitive to that."}, "notes": ["This Mg has no valence electron left to give once the defect's charge is −1, so at +1 the further holes are on the host's atoms. Only the nearest neighbours are listed, so longer bonds may be left out. HSE06 often makes so wide a gap too narrow, by a few tenths of an eV or, in the widest, by over 2 eV, so levels may lie further from one edge or both than is given, and one just inside the true gap may be missed. The edges' error also passes into the formation energies of charged states, and of those with a shallow or localised carrier.", "The remaining notes are on the crystal's structure and ground state.", "The gap in r²SCAN is typically 20 to 30% too narrow, by our tests."], "values": {"host_band_gap_eV": 3.7, "stable_charges": null, "transition_levels": [{"charges": "+1/0", "above_valence_band_eV": null, "below_conduction_band_eV": null}, {"charges": "0/-1", "above_valence_band_eV": 1.0, "below_conduction_band_eV": 2.7, "kind": "hole localised at the defect"}], "formation_energy_with_fermi_level_at_valence_band_top_eV": {"+1": null, "0": 1.53, "-1": 2.53}, "formation_energy_with_fermi_level_in_mid_gap_eV": 0.68, "growth_for_these_energies": {"favours_the_defect": "most", "chemical_potentials_from_elements_at_0_K_eV": {"Mg": -4.85, "In": -3.11}, "in_equilibrium_with": ["O₂ gas at 1000 K and 1 bar", "solid MgO from the Materials Project", "solid Ba₃In₂O₆ from the Materials Project"]}, "unpaired_electrons": {"+1": null, "0": 1, "-1": 0}, "capture_of_a_carrier": {"charge_before": 0, "captures": "electron", "zero_phonon_line_eV": 2.7, "relaxation_energy_eV": 0.88, "mean_phonon_energy_meV": 42, "huang_rhys_factor": 21.0, "classical_barrier_to_nonradiative_capture_eV": 0.95, "emission_peak_if_radiative_eV": 1.82, "emission_width_at_300_K_eV": 0.55}}, "structure": {"cell": {"a": 6.379, "b": 4.352, "c": 8.09, "beta": 101.19}, "sites": [["Ba", "2e", 0.2315, 0.25, 0.4267], ["In", "2e", 0.3457, 0.25, 0.8684], ["In", "2e", 0.8442, 0.25, 0.8883], ["O", "2e", 0.0396, 0.25, 0.6946], ["O", "2e", 0.1454, 0.25, 0.0702], ["O", "2e", 0.5593, 0.25, 0.6895], ["O", "2e", 0.6376, 0.25, 0.0693]], "relaxed_in": "r²SCAN", "starting_structure": "a calculated one from the Open Quantum Materials Database"}, "ground_state": {"method": "r²SCAN", "program": "our DFT code", "energy_above_hull_meV_per_atom": 0, "magnetic_order": "none"}, "notes_on_the_results": {"notes": ["Charges from +3 to −1 were calculated, in a supercell of 70 atoms whose images lie 10.2 Å apart. There, at one mean-value k-point, away from Γ, VASP relaxed 16 defect structures with PBEsol, and then, with r²SCAN, the best at each charge that the defect held. A relaxation stops, often at its first step in the second functional, once it is predicted to gain under 4 meV more in the first or 8 meV in the second, and that gain is counted. One that runs out of steps may have up to 50 meV left. The size correction (after Kumagai and Oba) uses a static permittivity of 10.5 to 13.6 by axis. Of two sites it is on the one that is lowest at a charge of −1, by 0.47 eV in PBEsol. Its other charges were started only there, and on another site its levels may differ.", "Aligned by the mean electrostatic potential, HSE06's valence-band top lies 0.72 eV below r²SCAN's, and its conduction-band bottom 0.21 eV above r²SCAN's, whose gap is 2.78 eV with the supercell's settings. Unless it is said below, a deep level stays put while those edges move, so its depth changes by that edge's shift.", "The formation energies and levels are from single points in our DFT code with r²SCAN, at the same k-point, on the structures that VASP relaxed: the perfect cell's and the defect's at charges of +2, +1, 0 and −1, and also as the trapped hole distorts it. The elements' energies are our DFT code's too, as the chemical potentials are. The structures, the spins, the orbitals that decide which states count and the relaxation that follows a capture are VASP's. So are r²SCAN's own gap and band edges above, and the energy by which the perfect crystal traps a carrier, which therefore compares only roughly with the energies here.", "The level (+1/0) isn't settled, since if the localised hole comes out too deep, it comes out too near the valence band. At the level (0/−1) the hole is localised on a single O (one with 3 Ba, 1 In and 1 Mg neighbours). Its energy is taken from the orbital that it empties, in the distorted cell with that orbital filled, since r²SCAN would spread it out, and moves with the valence-band top from r²SCAN to HSE06.", "At a charge of −1, it has 6 O at 2.07 to 2.18 Å, where In had 6 O at 2.15 to 2.20 Å. At a charge of +1, it has 6 O at 1.98 to 2.18 Å, where In had 6 O at 2.15 to 2.20 Å, and lies 0.3 Å off the site, and one O atom has moved 0.9 Å off its site, and two O have formed a bond of 1.56 Å. At a charge of 0 the defect has the localised hole. 82% of its orbital is on one O. The O's bond to In, of 2.14 Å, lengthens by 0.09 Å, its bond to Mg, of 2.18 Å, lengthens by 0.06 Å, and its 3 bonds to Ba, of 2.70 to 2.73 Å, lengthen by 0.15 Å.", "At a charge of 0 the defect can capture an electron from the conduction-band bottom, which frees 2.70 eV. The atoms then move, by 3.2 amu^½ Å in mass-weighted distance, and give 0.88 eV to phonons, so the emission peaks at 1.82 eV. Of that relaxation, 0.32 eV is the correction for the cell's size, mostly for the ions' polarisation beyond it. The motion and its forces are only those within the cell. By the forces that set off that motion, the phonons' mean energy is 42 meV, and so the Huang–Rhys factor is 21. That makes the band 0.45 eV wide at half its height in the cold, and 0.55 eV at 300 K. The two states' parabolas cross 0.95 eV up, which is the classical barrier to capture without light. Any error in HSE06's gap passes into these energies. Stiff modes rule the phonons' mean energy, so the Huang–Rhys factor is a lower bound. In our tests in GaN, this method's emission peaks were 0.15 to 0.9 eV too low.", "By this method a hole also traps itself in the perfect crystal, by 0.34 eV, so no more than the rest of its depth binds it to the defect.", "O₂ is taken as no richer than at 1000 K and 1 bar, and all else is at 0 K. With the Fermi level less than 1.17 eV below the conduction-band bottom its energy is below zero, so it would form until it had pushed the Fermi level back.", "With two or more holes, this defect may have a lower structure than the search found, since two O atoms can then bond, and not every pair was tried. So the values that this is likeliest to change aren't given, and the others are for the structures that were found."]}, "run_times": {"this_property": ["Our DFT code, r²SCAN single point (14 atoms, 48 k-points): 9 s on 4 vCPUs (AMD EPYC).", "Our DFT code, HSE06 single point with band energies (14 atoms, 50 k-points, bands at 1 k-point): 73 s on 16 vCPUs (AMD EPYC).", "Our DFT code, r²SCAN single point with band energies (14 atoms, 80 k-points, bands at 4 k-points): 11 s on 4 vCPUs (AMD EPYC).", "Our DFT code, r²SCAN DFPT Γ-point phonons, permittivity and Born charges with their ground state (14 atoms, 72 k-points, further k-points of its own for the field's response): 38 s on 16 vCPUs (AMD EPYC).", "pydefect, finite-size charge corrections, 25 runs: 2 to 4 s each on 4 vCPUs (AMD EPYC), summing to 63 s.", "Our DFT code, r²SCAN single point, 6 runs (70 atoms, 1 k-point): from 24 s (charged cell) to 71 s (spin-polarised) on 4 vCPUs (Intel Xeon), summing to 4.2 min.", "Our DFT code, r²SCAN single point with band energies (14 atoms, 80 k-points, bands at 15 k-points): 23 s on 4 vCPUs (Intel Xeon).", "Its runs, timed or not, include those on the perfect crystal, and any on an element, but not those behind its hull of competing phases."]}}